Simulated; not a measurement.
{"formula": "Sc4Pt2In", "space_group": "P6_3/mmc", "property": "orbital make-up of the electronic states", "method": {"name": "r²SCAN, with Löwdin's projections of the states", "program": "our DFT code", "known_error": "In our tests on 61 crystals, our DFT code and VASP agreed within 0.05 eV on a centre and 1 point on a share nine times in ten, but another choice of orbitals often changes a share by 10 to 60% of itself, and typically moves a centre by 0.1 eV, or by 0.3 for an early metal's d and 0.7 for a metal's p."}, "notes": ["Our DFT code projects the states on free atoms' orbitals, made orthogonal by Löwdin's method, and our own script averages over energy, so counts and shares are approximate.", "A shell's centre is the mean energy of the middle 80% of its filled states, over all its element's atoms, and its marks are the means around their 10% and 90% points. Its count includes its share of the bonds, so a formally empty shell has one too.", "Energies are from the Fermi level, and states are counted down to −12 eV, or −17 for Sc 3d, In 5s and In 5p. A shell may have gaps between its marks, so its centre is a mean and needn't be a level. Weight in a distant band can pull a mark far out, and the centre too.", "Densities of states are of both spins, and are converged to about 5%, except beside narrow peaks and in dips. Those at the Fermi level are averaged over about 0.1 eV, so beside a steep edge they take in its tail.", "The rest of the states lies in shells that aren't named, such as most elements' outer s, or in no orbital, as between the atoms. Most metals' empty p shells aren't projected on, so their neighbours' counts and shares take in part of that weight.", "The d shell of Sc is wide enough to take in part of the neighbours' states, so its weight in the filled states and at the Fermi level can be too high.", "These states are calculated without spin–orbit coupling, which would split In 5p and Pt 5d."], "values": {"filled_shells": {"Sc 3d": {"electrons_per_atom": 1.8, "centre_eV": -2.07, "lower_mark_eV": -4.8, "upper_mark_eV": -0.3}, "Pt 5d": {"electrons_per_atom": 9.0, "centre_eV": -3.71, "lower_mark_eV": -4.6, "upper_mark_eV": -2.6}, "In 5s": {"electrons_per_atom": 1.3, "centre_eV": -5.87, "lower_mark_eV": -7.1, "upper_mark_eV": -2.8}, "In 5p": {"electrons_per_atom": 2.8, "centre_eV": -2.03, "lower_mark_eV": -4.3, "upper_mark_eV": -0.6}}, "states_at_the_fermi_level_per_eV_per_atom": 0.66, "mean_states_per_eV_per_atom_in_ranges_from_the_fermi_level": {"−1.5 to 0 eV": 0.6, "−0.3 to 0 eV": 0.66, "0 to 0.3 eV": 0.5, "0 to 1.5 eV": 0.94}, "shares_at_the_fermi_level_percent": {"Sc 3d": 61, "In 5p": 10, "Pt 5d": 5, "In 5s": 1, "the rest": 23}, "states_at_the_fermi_level_per_eV_per_atom_of_its_element": {"Sc 3d": 0.71, "Pt 5d": 0.12, "In 5s": 0.027, "In 5p": 0.46}}, "structure": {"cell": {"a": 4.776, "c": 14.316}, "sites": [["Sc", "2a", 0, 0, 0], ["Sc", "2c", "1/3", "2/3", 0.25], ["Sc", "4f", "1/3", "2/3", 0.6292], ["Pt", "4f", "1/3", "2/3", 0.0591], ["In", "2b", 0, 0, 0.25]], "relaxed_in": "r²SCAN", "starting_structure": "a calculated one from the Alexandria database"}, "ground_state": {"method": "r²SCAN", "program": "our DFT code", "energy_above_hull_meV_per_atom": 79, "magnetic_order": "none"}, "notes_on_the_results": {"notes": ["Within 1.5 eV of the Fermi level the density of states, per eV and atom and averaged over about 0.1 eV, is highest (1.56) at +0.90 eV. Within 1.5 eV of the Fermi level it is lowest (0.40) at +0.30 eV."]}, "run_times": {"this_property": ["Our DFT code, r²SCAN single point with density of states (14 atoms, 243 k-points, 1,280-point k-mesh for the density of states): 26 s on 16 vCPUs (Intel Xeon)."]}}